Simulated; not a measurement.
{"formula": "Y2IrB10", "space_group": "Pbam", "property": "Mössbauer parameters", "of": {"nucleus": "193Ir"}, "method": {"name": "r²SCAN", "program": "dft", "known_error": "These runs use's own PAW data, which differ from the ground state's."}, "notes": ["Spin–orbit coupling is left out, which can move the gradients at and beside Ir. In our tests it moved some heavy elements' by next to nothing, and Bi's in Bi₂Se₃ by over half."], "values": {"sites": {"Ir": {"isomer_shift_mm_per_s": 0.71, "quadrupole_splitting_mm_per_s": -1.03, "Vzz_1e21_V_per_m2": -6.66, "asymmetry": 0.17, "Vzz_axis": "at 35° to its shortest bond (to B)"}}}, "structure": {"cell": {"a": 5.67, "b": 11.318, "c": 4.168}, "sites": [["Y", "4g", 0.2063, 0.3661, 0], ["Ir", "2b", 0, 0, 0.5], ["B", "4h", 0.0552, 0.1929, 0.5], ["B", "4h", 0.119, 0.5425, 0.5], ["B", "4h", 0.1371, 0.6972, 0.5], ["B", "8i", 0.2195, 0.1189, 0.1989]], "relaxed_in": "r²SCAN", "starting_structure": "a calculated one from the Alexandria database"}, "ground_state": {"method": "r²SCAN", "program": "dft", "energy_above_hull_meV_per_atom": 0, "magnetic_order": "none"}, "notes_on_the_results": {"notes": ["The parameters are for atoms at rest. Velocities are for the γ ray of 73 keV. The splitting has the sign of eQVzz, for the ground level's tabulated quadrupole moment Q of +751 mb (Stone, IAEA, INDC(NDS)-0833, 2021).", "At Ir, a coarser mesh of k-points changes the quadrupole splitting by 0.10 mm/s.", "By Löwdin's projections in the DFT code, Ir's d orbitals hold 7.75 electrons, and dxy + dx²−y² − (dxz + dyz)/2 − dz² is +0.43, with z along the axis of Vzz. These counts move charge from anions to cations, so they compare only between sites with like neighbours, and to about 0.03 electron. A positive imbalance makes Vzz more positive, but uneven p orbitals, which aren't counted, often outweigh it.", "The isomer shift is against Ir metal, from the density at the nucleus by a straight line that is fitted to the measured shifts of 7 sites. So few sites make the known error itself unsure, and five of them are complex ions, which we calculated in salts of our own choice."]}, "run_times": {"this_property": ["r²SCAN single point with electric field gradients (26 atoms, 378 k-points): 73 s on 4 vCPUs (Intel Xeon).", "r²SCAN single point with electric field gradients on a coarser k-mesh as a check (26 atoms, 192 k-points): 48 s on 4 vCPUs (Intel Xeon).", "r²SCAN single point (26 atoms, 324 k-points): 15 s on 16 vCPUs (AMD EPYC).", "Together these used 12 vCPU-minutes."]}}